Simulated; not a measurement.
{"material": "amorphous B₀.₉Ga₀.₁O₁.₅ on 4H-SiC", "family": "amorphous insulators on GaN and silicon carbide", "design": {"channel": "4H-SiC", "host": "B", "guest": "Ga", "share": 0.1, "nitrogen": 0}, "what": "one periodic stack of amorphous B₀.₉Ga₀.₁O₁.₅ and 4H-SiC(0001), with two interfaces", "formula": "Ga5B45C120H24O87Si120", "method": "Quenched from the melt with the learned potential PET-MAD, and partly relaxed in r²SCAN with the channel's inner planes held. The barriers use this stack's line-up, HSE06 edges for the channel, and dielectric-dependent PBE0 edges for the vibrating glass. The channel is two mirrored halves, whose backs are capped with hydrogen and face each other across a gap.", "check_against_measurements": {"summary": "Barriers for holes were compared with 18 photoemission values from three groups, mostly of simple oxides on GaN. A change of insulator within one group's values was 0.63 eV off, against 1.03 eV for predicting no change, but among the metal oxides alone it was hardly better than predicting no change. Barriers for electrons failed the same check (1.6 eV off, no better than no change), and oxynitrides, the interface's own dipole and the other properties are unchecked.", "properties": {"barrier for holes": {"bar": "missed, with an error in a change of 0.63 eV, where 0.5 was allowed and predicting no change gives 1.03", "least_change_taken_as_resolved": "0.65 eV"}}, "failed": {"barrier for electrons": "an error in a change of 1.63 eV, against a bar of 0.50 and 1.60 for predicting no change"}}, "known_limit": "Against 12 measured cases on GaN and SiC, ten of this method's conduction edges were within about 0.8 eV, as often high as low. MgO's was about 3 eV too low, and that of an oxide of Al and Ti 1.5 eV too high. So a change in the barrier for electrons between insulators was no better than predicting none.", "caveats": ["By our own rule, a cell is partly crystallised if its cations' strongest Bragg peak is over half a perfect crystal's. Glassy ones have 0.15 to 0.4 of it, and some lie between.", "The hybrid's gaps of these glasses can miss those of real films by about 2 eV either way. Silica's is 9.9 eV against a measured 8.9 (Afanas'ev and Stesmans, 2000), and MgO's barriers on GaN are 2.3 eV for holes and 0.1 for electrons, against a measured 1.2 and 2.8 (Supardan and colleagues, 2019)."], "quench_ps": 13.8, "partly_crystallised": false, "strongest_bragg_peak_of_the_cations": 0.176, "barriers_ev": {"electrons": 1.414, "holes": 4.907}, "r2scan_gap_at_one_k_point_ev": 2.034, "largest_force_left_ev_angstrom": 0.151, "structure_from_learned_potential": {"lattice_angstrom": [[9.228, 5.328, 0.0], [-9.228, 5.328, 0.0], [0.0, 0.0, 48.378]], "sites_fractional": [["Si", 0.9935, 0.4931, 0.5682], ["Si", 0.1738, 0.8367, 0.5673], ["Si", 0.9965, 0.0068, 0.5675], ["Si", 0.17, 0.3403, 0.5651], ["Si", 0.3283, 0.66, 0.5664], ["Si", 0.3339, 0.1717, 0.5673], ["Si", 0.5016, 0.5043, 0.5676], ["Si", 0.664, 0.8309, 0.5672], ["Si", 0.4962, 0.9981, 0.5659], ["Si", 0.6635, 0.3329, 0.5662], ["Si", 0.8334, 0.6667, 0.5672], ["Si", 0.8313, 0.1634, 0.5638], ["C", 0.162, 0.6637, 0.5545], ["C", 0.3335, 0.0045, 0.5532], ["C", 0.1662, 0.1694, 0.5542], ["C", 0.336, 0.5017, 0.5522], ["C", 0.4955, 0.8302, 0.554], ["C", 0.4988, 0.3359, 0.5538], ["C", 0.6681, 0.6674, 0.5534], ["C", 0.8297, 0.9966, 0.5525], ["C", 0.6641, 0.1651, 0.5535], ["C", 0.832, 0.4994, 0.5539], ["C", 0.0033, 0.8384, 0.5561], ["C", 0.9988, 0.3326, 0.5527], ["Si", 0.1654, 0.6658, 0.5151], ["Si", 0.3332, 0.001, 0.5145], ["Si", 0.1666, 0.167, 0.5148], ["Si", 0.3343, 0.5006, 0.514], ["Si", 0.499, 0.8322, 0.5148], ["Si", 0.4996, 0.334, 0.5148], ["Si", 0.6667, 0.6665, 0.5148], ["Si", 0.8326, 0.9987, 0.5141], ["Si", 0.6658, 0.1663, 0.5143], ["Si", 0.8332, 0.5, 0.5148], ["Si", 0.0007, 0.8345, 0.5155], ["Si", 0.0001, 0.3338, 0.5142], ["C", 0.1667, 0.5, 0.5015], ["C", 0.3333, 0.8333, 0.5015], ["C", 0.1667, 1.0, 0.5015], ["C", 0.3333, 0.3333, 0.5015], ["C", 0.5, 0.6667, 0.5015], ["C", 0.5, 0.1667, 0.5015], ["C", 0.6667, 0.5, 0.5015], ["C", 0.8333, 0.8333, 0.5015], ["C", 0.6667, 1.0, 0.5015], ["C", 0.8333, 0.3333, 0.5015], ["C", 0.0, 0.6667, 0.5015], ["C", 0.0, 0.1667, 0.5015], ["Si", 0.1667, 0.5, 0.4624], ["Si", 0.3333, 0.8333, 0.4624], ["Si", 0.1667, 1.0, 0.4624], ["Si", 0.3333, 0.3333, 0.4624], ["Si", 0.5, 0.6667, 0.4624], ["Si", 0.5, 0.1667, 0.4624], ["Si", 0.6667, 0.5, 0.4624], ["Si", 0.8333, 0.8333, 0.4624], ["Si", 0.6667, 1.0, 0.4624], ["Si", 0.8333, 0.3333, 0.4624], ["Si", 0.0, 0.6667, 0.4624], ["Si", 0.0, 0.1667, 0.4624], ["C", 0.1667, 0.6667, 0.4493], ["C", 0.3333, 0.0, 0.4493], ["C", 0.1667, 0.1667, 0.4493], ["C", 0.3333, 0.5, 0.4493], ["C", 0.5, 0.8333, 0.4493], ["C", 0.5, 0.3333, 0.4493], ["C", 0.6667, 0.6667, 0.4493], ["C", 0.8333, 0.0, 0.4493], ["C", 0.6667, 0.1667, 0.4493], ["C", 0.8333, 0.5, 0.4493], ["C", 0.0, 0.8333, 0.4493], ["C", 0.0, 0.3333, 0.4493], ["Si", 0.1667, 0.6667, 0.4103], ["Si", 0.3333, 0.0, 0.4103], ["Si", 0.1667, 0.1667, 0.4103], ["Si", 0.3333, 0.5, 0.4103], ["Si", 0.5, 0.8333, 0.4103], ["Si", 0.5, 0.3333, 0.4103], ["Si", 0.6667, 0.6667, 0.4103], ["Si", 0.8333, 0.0, 0.4103], ["Si", 0.6667, 0.1667, 0.4103], ["Si", 0.8333, 0.5, 0.4103], ["Si", 0.0, 0.8333, 0.4103], ["Si", 0.0, 0.3333, 0.4103], ["C", 1.0, 0.5, 0.3974], ["C", 0.1667, 0.8333, 0.3974], ["C", 0.0, 0.0, 0.3974], ["C", 0.1667, 0.3333, 0.3974], ["C", 0.3333, 0.6667, 0.3974], ["C", 0.3333, 0.1667, 0.3974], ["C", 0.5, 0.5, 0.3974], ["C", 0.6667, 0.8333, 0.3974], ["C", 0.5, 1.0, 0.3974], ["C", 0.6667, 0.3333, 0.3974], ["C", 0.8333, 0.6667, 0.3974], ["C", 0.8333, 0.1667, 0.3974], ["Si", 1.0, 0.5, 0.3583], ["Si", 0.1667, 0.8333, 0.3583], ["Si", 0.0, 0.0, 0.3583], ["Si", 0.1667, 0.3333, 0.3583], ["Si", 0.3333, 0.6667, 0.3583], ["Si", 0.3333, 0.1667, 0.3583], ["Si", 0.5, 0.5, 0.3583], ["Si", 0.6667, 0.8333, 0.3583], ["Si", 0.5, 1.0, 0.3583], ["Si", 0.6667, 0.3333, 0.3583], ["Si", 0.8333, 0.6667, 0.3583], ["Si", 0.8333, 0.1667, 0.3583], ["C", 0.1667, 0.6667, 0.3452], ["C", 0.3333, 0.0, 0.3452], ["C", 0.1667, 0.1667, 0.3452], ["C", 0.3333, 0.5, 0.3452], ["C", 0.5, 0.8333, 0.3452], ["C", 0.5, 0.3333, 0.3452], ["C", 0.6667, 0.6667, 0.3452], ["C", 0.8333, 0.0, 0.3452], ["C", 0.6667, 0.1667, 0.3452], ["C", 0.8333, 0.5, 0.3452], ["C", 0.0, 0.8333, 0.3452], ["C", 0.0, 0.3333, 0.3452], ["H", 0.1667, 0.6667, 0.3231], ["H", 0.3333, 0.0, 0.3231], ["H", 0.1667, 0.1667, 0.3231], ["H", 0.3333, 0.5, 0.3231], ["H", 0.5, 0.8333, 0.3231], ["H", 0.5, 0.3333, 0.3231], ["H", 0.6667, 0.6667, 0.3231], ["H", 0.8333, 0.0, 0.3231], ["H", 0.6667, 0.1667, 0.3231], ["H", 0.8333, 0.5, 0.3231], ["H", 0.0, 0.8333, 0.3231], ["H", 0.0, 0.3333, 0.3231], ["Si", 0.005, 0.5055, 0.0004], ["Si", 0.164, 0.827, 0.9999], ["Si", 0.9956, 0.0058, 0.9972], ["Si", 0.1718, 0.3378, 0.9989], ["Si", 0.3234, 0.6661, 0.9999], ["Si", 0.3333, 0.1615, 0.9982], ["Si", 0.4893, 0.495, 0.9996], ["Si", 0.6627, 0.833, 0.0065], ["Si", 0.4965, 0.0093, 0.9977], ["Si", 0.6703, 0.3391, 0.0017], ["Si", 0.8302, 0.66, 0.9983], ["Si", 0.8323, 0.1692, 0.0003], ["C", 0.1654, 0.6673, 0.0158], ["C", 0.3296, 0.9973, 0.0133], ["C", 0.1657, 0.1665, 0.0112], ["C", 0.3314, 0.5031, 0.0136], ["C", 0.4972, 0.8368, 0.0109], ["C", 0.4979, 0.3333, 0.0128], ["C", 0.6626, 0.6639, 0.0115], ["C", 0.8307, 0.0005, 0.0132], ["C", 0.6667, 0.169, 0.0128], ["C", 0.8367, 0.5035, 0.0143], ["C", 0.9949, 0.8352, 0.0099], ["C", 0.0016, 0.3335, 0.0122], ["Si", 0.1663, 0.6665, 0.0529], ["Si", 0.3327, 0.9996, 0.0516], ["Si", 0.1667, 0.1662, 0.051], ["Si", 0.3321, 0.4999, 0.0521], ["Si", 0.4985, 0.8344, 0.0519], ["Si", 0.4988, 0.3327, 0.0517], ["Si", 0.666, 0.6652, 0.0521], ["Si", 0.8338, 0.0006, 0.0526], ["Si", 0.6664, 0.1672, 0.0518], ["Si", 0.8349, 0.5013, 0.0524], ["Si", 0.9995, 0.8339, 0.0507], ["Si", 0.0008, 0.334, 0.0515], ["C", 0.1667, 0.5, 0.0649], ["C", 0.3333, 0.8333, 0.0649], ["C", 0.1667, 1.0, 0.0649], ["C", 0.3333, 0.3333, 0.0649], ["C", 0.5, 0.6667, 0.0649], ["C", 0.5, 0.1667, 0.0649], ["C", 0.6667, 0.5, 0.0649], ["C", 0.8333, 0.8333, 0.0649], ["C", 0.6667, 1.0, 0.0649], ["C", 0.8333, 0.3333, 0.0649], ["C", 0.0, 0.6667, 0.0649], ["C", 0.0, 0.1667, 0.0649], ["Si", 0.1667, 0.5, 0.1041], ["Si", 0.3333, 0.8333, 0.1041], ["Si", 0.1667, 1.0, 0.1041], ["Si", 0.3333, 0.3333, 0.1041], ["Si", 0.5, 0.6667, 0.1041], ["Si", 0.5, 0.1667, 0.1041], ["Si", 0.6667, 0.5, 0.1041], ["Si", 0.8333, 0.8333, 0.1041], ["Si", 0.6667, 1.0, 0.1041], ["Si", 0.8333, 0.3333, 0.1041], ["Si", 0.0, 0.6667, 0.1041], ["Si", 0.0, 0.1667, 0.1041], ["C", 0.1667, 0.6667, 0.1171], ["C", 0.3333, 0.0, 0.1171], ["C", 0.1667, 0.1667, 0.1171], ["C", 0.3333, 0.5, 0.1171], ["C", 0.5, 0.8333, 0.1171], ["C", 0.5, 0.3333, 0.1171], ["C", 0.6667, 0.6667, 0.1171], ["C", 0.8333, 0.0, 0.1171], ["C", 0.6667, 0.1667, 0.1171], ["C", 0.8333, 0.5, 0.1171], ["C", 0.0, 0.8333, 0.1171], ["C", 0.0, 0.3333, 0.1171], ["Si", 0.1667, 0.6667, 0.1561], ["Si", 0.3333, 0.0, 0.1561], ["Si", 0.1667, 0.1667, 0.1561], ["Si", 0.3333, 0.5, 0.1561], ["Si", 0.5, 0.8333, 0.1561], ["Si", 0.5, 0.3333, 0.1561], ["Si", 0.6667, 0.6667, 0.1561], ["Si", 0.8333, 0.0, 0.1561], ["Si", 0.6667, 0.1667, 0.1561], ["Si", 0.8333, 0.5, 0.1561], ["Si", 0.0, 0.8333, 0.1561], ["Si", 0.0, 0.3333, 0.1561], ["C", 1.0, 0.5, 0.169], ["C", 0.1667, 0.8333, 0.169], ["C", 0.0, 0.0, 0.169], ["C", 0.1667, 0.3333, 0.169], ["C", 0.3333, 0.6667, 0.169], ["C", 0.3333, 0.1667, 0.169], ["C", 0.5, 0.5, 0.169], ["C", 0.6667, 0.8333, 0.169], ["C", 0.5, 1.0, 0.169], ["C", 0.6667, 0.3333, 0.169], ["C", 0.8333, 0.6667, 0.169], ["C", 0.8333, 0.1667, 0.169], ["Si", 1.0, 0.5, 0.2082], ["Si", 0.1667, 0.8333, 0.2082], ["Si", 0.0, 0.0, 0.2082], ["Si", 0.1667, 0.3333, 0.2082], ["Si", 0.3333, 0.6667, 0.2082], ["Si", 0.3333, 0.1667, 0.2082], ["Si", 0.5, 0.5, 0.2082], ["Si", 0.6667, 0.8333, 0.2082], ["Si", 0.5, 1.0, 0.2082], ["Si", 0.6667, 0.3333, 0.2082], ["Si", 0.8333, 0.6667, 0.2082], ["Si", 0.8333, 0.1667, 0.2082], ["C", 0.1667, 0.6667, 0.2212], ["C", 0.3333, 0.0, 0.2212], ["C", 0.1667, 0.1667, 0.2212], ["C", 0.3333, 0.5, 0.2212], ["C", 0.5, 0.8333, 0.2212], ["C", 0.5, 0.3333, 0.2212], ["C", 0.6667, 0.6667, 0.2212], ["C", 0.8333, 0.0, 0.2212], ["C", 0.6667, 0.1667, 0.2212], ["C", 0.8333, 0.5, 0.2212], ["C", 0.0, 0.8333, 0.2212], ["C", 0.0, 0.3333, 0.2212], ["H", 0.1667, 0.6667, 0.2433], ["H", 0.3333, 0.0, 0.2433], ["H", 0.1667, 0.1667, 0.2433], ["H", 0.3333, 0.5, 0.2433], ["H", 0.5, 0.8333, 0.2433], ["H", 0.5, 0.3333, 0.2433], ["H", 0.6667, 0.6667, 0.2433], ["H", 0.8333, 0.0, 0.2433], ["H", 0.6667, 0.1667, 0.2433], ["H", 0.8333, 0.5, 0.2433], ["H", 0.0, 0.8333, 0.2433], ["H", 0.0, 0.3333, 0.2433], ["O", 0.1931, 0.964, 0.7815], ["O", 0.3965, 0.7509, 0.692], ["O", 0.6202, 0.9242, 0.6697], ["O", 0.7745, 0.5719, 0.7347], ["B", 0.0836, 0.9829, 0.7909], ["O", 0.1801, 0.3682, 0.5986], ["B", 0.3475, 0.9089, 0.6132], ["O", 0.0308, 0.5279, 0.9676], ["O", 0.915, 0.13, 0.9231], ["O", 0.9895, 0.8061, 0.6349], ["B", 0.0167, 0.4161, 0.7363], ["O", 0.1917, 0.3436, 0.6788], ["O", 0.7618, 0.3162, 0.7852], ["O", 0.6585, 0.3225, 0.5992], ["B", 0.5676, 0.6685, 0.7546], ["B", 0.6356, 0.2986, 0.627], ["B", 0.9089, 0.3835, 0.7855], ["O", 0.9879, 0.9857, 0.7718], ["B", 0.1625, 0.6631, 0.9573], ["O", 0.3094, 0.6306, 0.6003], ["O", 0.1272, 0.0025, 0.7151], ["O", 0.3454, 0.4375, 0.9235], ["B", 0.208, 0.9599, 0.9157], ["O", 0.8025, 0.1581, 0.6812], ["O", 0.0197, 0.3771, 0.9096], ["B", 0.6887, 0.0278, 0.6891], ["O", 0.2877, 0.5208, 0.8285], ["B", 0.6336, 0.1872, 0.7843], ["O", 0.195, 0.2727, 0.8872], ["O", 0.2991, 0.9103, 0.6886], ["O", 0.3401, 0.5136, 0.8774], ["O", 0.4641, 0.4851, 0.966], ["B", 0.9039, 0.2343, 0.9081], ["O", 0.7999, 0.9934, 0.7497], ["O", 0.9729, 0.1976, 0.6359], ["O", 0.194, 0.4914, 0.6401], ["O", 0.3789, 0.9346, 0.8237], ["Ga", 0.204, 0.587, 0.8045], ["O", 0.6385, 0.312, 0.8876], ["O", 0.526, 0.1588, 0.7653], ["O", 0.8411, 0.1595, 0.9667], ["B", 0.2683, 0.1216, 0.71], ["B", 0.2402, 0.8517, 0.8329], ["O", 0.0004, 0.3906, 0.671], ["O", 0.9829, 0.9478, 0.6735], ["B", 0.913, 0.1071, 0.951], ["O", 0.334, 0.18, 0.6011], ["O", 0.2149, 0.8485, 0.6005], ["O", 0.9711, 0.0293, 0.9638], ["O", 0.4958, 0.0361, 0.9653], ["B", 0.908, 0.2875, 0.6905], ["Ga", 0.1842, 0.9089, 0.7457], ["B", 0.2524, 0.4963, 0.8555], ["O", 0.6448, 0.0015, 0.7166], ["O", 0.5047, 0.2646, 0.6386], ["O", 0.5684, 0.3423, 0.7315], ["O", 0.7917, 0.2098, 0.8914], ["B", 0.0534, 0.9126, 0.6533], ["B", 0.6204, 0.8114, 0.7964], ["O", 0.9839, 0.4707, 0.6015], ["O", 0.4769, 0.9853, 0.5997], ["O", 0.6622, 0.8282, 0.6003], ["O", 0.0636, 0.0054, 0.8178], ["B", 0.8507, 0.9623, 0.7732], ["B", 0.0583, 0.4749, 0.8896], ["B", 0.9949, 0.9193, 0.7001], ["B", 0.1107, 0.9929, 0.8434], ["B", 0.1318, 0.4042, 0.6622], ["O", 0.0367, 0.5931, 0.8869], ["O", 0.1592, 0.701, 0.8295], ["O", 0.2862, 0.8009, 0.7308], ["B", 0.3338, 0.4218, 0.9514], ["O", 0.202, 0.3508, 0.9652], ["O", 0.9863, 0.0383, 0.601], ["O", 0.5175, 0.8293, 0.8099], ["O", 0.538, 0.5383, 0.7436], ["O", 0.2912, 0.2723, 0.6427], ["B", 0.1559, 0.1295, 0.8881], ["O", 0.2022, 0.9863, 0.6542], ["O", 0.7415, 0.3095, 0.6434], ["O", 0.3177, 0.9728, 0.9305], ["O", 0.1043, 0.8269, 0.9046], ["O", 0.7974, 0.6226, 0.9652], ["O", 0.2597, 0.6689, 0.7713], ["B", 0.2669, 0.2789, 0.6697], ["B", 0.49, 0.2119, 0.7431], ["B", 0.4988, 0.7856, 0.6702], ["O", 0.3426, 0.15, 0.9654], ["O", 0.6092, 0.0811, 0.8028], ["O", 0.7643, 0.9129, 0.7963], ["B", 0.3795, 0.2415, 0.6267], ["O", 0.1804, 0.9158, 0.8476], ["B", 0.1031, 0.7019, 0.9086], ["O", 0.1367, 0.5447, 0.7287], ["O", 0.9901, 0.3836, 0.7638], ["O", 0.5184, 0.2072, 0.9295], ["O", 0.2968, 0.6656, 0.9672], ["B", 0.3328, 0.8194, 0.7024], ["O", 0.1609, 0.6583, 0.9279], ["O", 0.3582, 0.8967, 0.6415], ["O", 0.1944, 0.0791, 0.9097], ["O", 0.8331, 0.6589, 0.6003], ["O", 0.353, 0.1117, 0.7314], ["O", 0.1063, 0.4569, 0.8629], ["O", 0.8184, 0.3756, 0.8542], ["B", 0.6287, 0.4883, 0.7365], ["Ga", 0.9008, 0.324, 0.6279], ["B", 0.674, 0.9226, 0.735], ["O", 0.4771, 0.6822, 0.6527], ["B", 0.6122, 0.3205, 0.9156], ["O", 0.4993, 0.5121, 0.6009], ["B", 0.7506, 0.302, 0.8778], ["O", 0.5745, 0.6827, 0.7826], ["O", 0.8854, 0.8044, 0.7134], ["O", 0.837, 0.1542, 0.5977], ["B", 0.9361, 0.1236, 0.6123], ["B", 0.2929, 0.4044, 0.8975], ["O", 0.6906, 0.3636, 0.9688], ["O", 0.5803, 0.7768, 0.7376], ["Ga", 0.5841, 0.6728, 0.6245], ["O", 0.1534, 0.7887, 0.9677], ["B", 0.2871, 0.9287, 0.6605], ["B", 0.2279, 0.4963, 0.6128], ["Ga", 0.9871, 0.5251, 0.8443], ["B", 0.2238, 0.662, 0.7446], ["B", 0.8482, 0.7135, 0.6267], ["B", 0.7289, 0.4849, 0.9531], ["O", 0.6981, 0.4625, 0.9259], ["O", 0.9237, 0.3182, 0.718], ["O", 0.7358, 0.6783, 0.6431], ["O", 0.0166, 0.7338, 0.7439], ["O", 0.9948, 0.4662, 0.8074], ["B", 0.5008, 0.9485, 0.8117], ["O", 0.0815, 0.0542, 0.8648], ["B", 0.4192, 0.0925, 0.9473], ["B", 0.8938, 0.7061, 0.7311], ["O", 0.3147, 0.2219, 0.6908]]}, "structure_after_r2scan": {"lattice_angstrom": [[9.228, 5.328, 0.0], [-9.228, 5.328, 0.0], [0.0, 0.0, 48.378]], "sites_fractional": [["Si", 0.9952, 0.4925, 0.568], ["Si", 0.1746, 0.8349, 0.5672], ["Si", 0.9977, 0.0049, 0.5672], ["Si", 0.1709, 0.3387, 0.5649], ["Si", 0.3297, 0.6588, 0.5663], ["Si", 0.3348, 0.169, 0.567], ["Si", 0.5023, 0.5021, 0.5672], ["Si", 0.6654, 0.8299, 0.567], ["Si", 0.4974, 0.9968, 0.5657], ["Si", 0.6649, 0.3318, 0.5661], ["Si", 0.8346, 0.6656, 0.5669], ["Si", 0.8328, 0.1625, 0.5637], ["C", 0.1634, 0.6627, 0.5545], ["C", 0.3343, 0.0027, 0.5532], ["C", 0.1674, 0.168, 0.5543], ["C", 0.3369, 0.5004, 0.5521], ["C", 0.497, 0.8293, 0.5541], ["C", 0.4998, 0.3339, 0.5539], ["C", 0.6691, 0.6662, 0.5535], ["C", 0.8308, 0.9959, 0.5526], ["C", 0.6653, 0.1643, 0.5537], ["C", 0.8329, 0.4984, 0.554], ["C", 0.0042, 0.837, 0.5561], ["C", 0.9998, 0.3315, 0.5527], ["Si", 0.1656, 0.6655, 0.515], ["Si", 0.3333, 0.0007, 0.5144], ["Si", 0.1668, 0.1668, 0.5147], ["Si", 0.3345, 0.5004, 0.514], ["Si", 0.4991, 0.8319, 0.5147], ["Si", 0.4998, 0.3337, 0.5147], ["Si", 0.6668, 0.6663, 0.5147], ["Si", 0.8328, 0.9986, 0.5141], ["Si", 0.666, 0.166, 0.5143], ["Si", 0.8333, 0.4997, 0.5148], ["Si", 0.001, 0.8344, 0.5154], ["Si", 0.0002, 0.3336, 0.5141], ["C", 0.1667, 0.5, 0.5015], ["C", 0.3333, 0.8333, 0.5015], ["C", 0.1667, 1.0, 0.5015], ["C", 0.3333, 0.3333, 0.5015], ["C", 0.5, 0.6667, 0.5015], ["C", 0.5, 0.1667, 0.5015], ["C", 0.6667, 0.5, 0.5015], ["C", 0.8333, 0.8333, 0.5015], ["C", 0.6667, 1.0, 0.5015], ["C", 0.8333, 0.3333, 0.5015], ["C", 0.0, 0.6667, 0.5015], ["C", 0.0, 0.1667, 0.5015], ["Si", 0.1667, 0.5, 0.4624], ["Si", 0.3333, 0.8333, 0.4624], ["Si", 0.1667, 1.0, 0.4624], ["Si", 0.3333, 0.3333, 0.4624], ["Si", 0.5, 0.6667, 0.4624], ["Si", 0.5, 0.1667, 0.4624], ["Si", 0.6667, 0.5, 0.4624], ["Si", 0.8333, 0.8333, 0.4624], ["Si", 0.6667, 1.0, 0.4624], ["Si", 0.8333, 0.3333, 0.4624], ["Si", 0.0, 0.6667, 0.4624], ["Si", 0.0, 0.1667, 0.4624], ["C", 0.1667, 0.6667, 0.4493], ["C", 0.3333, 0.0, 0.4493], ["C", 0.1667, 0.1667, 0.4493], ["C", 0.3333, 0.5, 0.4493], ["C", 0.5, 0.8333, 0.4493], ["C", 0.5, 0.3333, 0.4493], ["C", 0.6667, 0.6667, 0.4493], ["C", 0.8333, 0.0, 0.4493], ["C", 0.6667, 0.1667, 0.4493], ["C", 0.8333, 0.5, 0.4493], ["C", 0.0, 0.8333, 0.4493], ["C", 0.0, 0.3333, 0.4493], ["Si", 0.1667, 0.6667, 0.4103], ["Si", 0.3333, 0.0, 0.4103], ["Si", 0.1667, 0.1667, 0.4103], ["Si", 0.3333, 0.5, 0.4103], ["Si", 0.5, 0.8333, 0.4103], ["Si", 0.5, 0.3333, 0.4103], ["Si", 0.6667, 0.6667, 0.4103], ["Si", 0.8333, 0.0, 0.4103], ["Si", 0.6667, 0.1667, 0.4103], ["Si", 0.8333, 0.5, 0.4103], ["Si", 0.0, 0.8333, 0.4103], ["Si", 0.0, 0.3333, 0.4103], ["C", 1.0, 0.5, 0.3974], ["C", 0.1667, 0.8333, 0.3974], ["C", 0.0, 0.0, 0.3974], ["C", 0.1667, 0.3333, 0.3974], ["C", 0.3333, 0.6667, 0.3974], ["C", 0.3333, 0.1667, 0.3974], ["C", 0.5, 0.5, 0.3974], ["C", 0.6667, 0.8333, 0.3974], ["C", 0.5, 1.0, 0.3974], ["C", 0.6667, 0.3333, 0.3974], ["C", 0.8333, 0.6667, 0.3974], ["C", 0.8333, 0.1667, 0.3974], ["Si", 1.0, 0.5, 0.3583], ["Si", 0.1667, 0.8333, 0.3583], ["Si", 0.0, 0.0, 0.3583], ["Si", 0.1667, 0.3333, 0.3583], ["Si", 0.3333, 0.6667, 0.3583], ["Si", 0.3333, 0.1667, 0.3583], ["Si", 0.5, 0.5, 0.3583], ["Si", 0.6667, 0.8333, 0.3583], ["Si", 0.5, 1.0, 0.3583], ["Si", 0.6667, 0.3333, 0.3583], ["Si", 0.8333, 0.6667, 0.3583], ["Si", 0.8333, 0.1667, 0.3583], ["C", 0.1667, 0.6667, 0.3452], ["C", 0.3333, 0.0, 0.3452], ["C", 0.1667, 0.1667, 0.3452], ["C", 0.3333, 0.5, 0.3452], ["C", 0.5, 0.8333, 0.3452], ["C", 0.5, 0.3333, 0.3452], ["C", 0.6667, 0.6667, 0.3452], ["C", 0.8333, 0.0, 0.3452], ["C", 0.6667, 0.1667, 0.3452], ["C", 0.8333, 0.5, 0.3452], ["C", 0.0, 0.8333, 0.3452], ["C", 0.0, 0.3333, 0.3452], ["H", 0.1667, 0.6667, 0.3231], ["H", 0.3333, 0.0, 0.3231], ["H", 0.1667, 0.1667, 0.3231], ["H", 0.3333, 0.5, 0.3231], ["H", 0.5, 0.8333, 0.3231], ["H", 0.5, 0.3333, 0.3231], ["H", 0.6667, 0.6667, 0.3231], ["H", 0.8333, 0.0, 0.3231], ["H", 0.6667, 0.1667, 0.3231], ["H", 0.8333, 0.5, 0.3231], ["H", 0.0, 0.8333, 0.3231], ["H", 0.0, 0.3333, 0.3231], ["Si", 0.0053, 0.5044, 0.0004], ["Si", 0.165, 0.827, 0.9999], ["Si", 0.9975, 0.0044, 0.9979], ["Si", 0.1729, 0.3372, 0.9992], ["Si", 0.3255, 0.6661, 0.0002], ["Si", 0.3344, 0.1614, 0.9984], ["Si", 0.4912, 0.4948, 1.0], ["Si", 0.6644, 0.8332, 0.0064], ["Si", 0.4981, 0.0094, 0.9978], ["Si", 0.6712, 0.3383, 0.0016], ["Si", 0.831, 0.6597, 0.9987], ["Si", 0.8335, 0.1684, 0.0003], ["C", 0.166, 0.6669, 0.0157], ["C", 0.3303, 0.9968, 0.0131], ["C", 0.1673, 0.1664, 0.0113], ["C", 0.3328, 0.5029, 0.0137], ["C", 0.4984, 0.837, 0.0108], ["C", 0.499, 0.3326, 0.0128], ["C", 0.6638, 0.664, 0.0116], ["C", 0.8321, 0.0002, 0.0133], ["C", 0.668, 0.1685, 0.0127], ["C", 0.8374, 0.5027, 0.0142], ["C", 0.9963, 0.8344, 0.01], ["C", 0.0025, 0.3333, 0.012], ["Si", 0.1663, 0.6663, 0.0529], ["Si", 0.3328, 0.9994, 0.0516], ["Si", 0.1671, 0.1662, 0.0511], ["Si", 0.3322, 0.4998, 0.0521], ["Si", 0.4988, 0.8343, 0.052], ["Si", 0.4989, 0.3325, 0.0517], ["Si", 0.6662, 0.6653, 0.0523], ["Si", 0.8338, 0.0004, 0.0527], ["Si", 0.6667, 0.1672, 0.0518], ["Si", 0.8352, 0.5011, 0.0523], ["Si", 0.9997, 0.8336, 0.0508], ["Si", 0.0009, 0.3339, 0.0515], ["C", 0.1667, 0.5, 0.0649], ["C", 0.3333, 0.8333, 0.0649], ["C", 0.1667, 1.0, 0.0649], ["C", 0.3333, 0.3333, 0.0649], ["C", 0.5, 0.6667, 0.0649], ["C", 0.5, 0.1667, 0.0649], ["C", 0.6667, 0.5, 0.0649], ["C", 0.8333, 0.8333, 0.0649], ["C", 0.6667, 1.0, 0.0649], ["C", 0.8333, 0.3333, 0.0649], ["C", 0.0, 0.6667, 0.0649], ["C", 0.0, 0.1667, 0.0649], ["Si", 0.1667, 0.5, 0.1041], ["Si", 0.3333, 0.8333, 0.1041], ["Si", 0.1667, 1.0, 0.1041], ["Si", 0.3333, 0.3333, 0.1041], ["Si", 0.5, 0.6667, 0.1041], ["Si", 0.5, 0.1667, 0.1041], ["Si", 0.6667, 0.5, 0.1041], ["Si", 0.8333, 0.8333, 0.1041], ["Si", 0.6667, 1.0, 0.1041], ["Si", 0.8333, 0.3333, 0.1041], ["Si", 0.0, 0.6667, 0.1041], ["Si", 0.0, 0.1667, 0.1041], ["C", 0.1667, 0.6667, 0.1171], ["C", 0.3333, 0.0, 0.1171], ["C", 0.1667, 0.1667, 0.1171], ["C", 0.3333, 0.5, 0.1171], ["C", 0.5, 0.8333, 0.1171], ["C", 0.5, 0.3333, 0.1171], ["C", 0.6667, 0.6667, 0.1171], ["C", 0.8333, 0.0, 0.1171], ["C", 0.6667, 0.1667, 0.1171], ["C", 0.8333, 0.5, 0.1171], ["C", 0.0, 0.8333, 0.1171], ["C", 0.0, 0.3333, 0.1171], ["Si", 0.1667, 0.6667, 0.1561], ["Si", 0.3333, 0.0, 0.1561], ["Si", 0.1667, 0.1667, 0.1561], ["Si", 0.3333, 0.5, 0.1561], ["Si", 0.5, 0.8333, 0.1561], ["Si", 0.5, 0.3333, 0.1561], ["Si", 0.6667, 0.6667, 0.1561], ["Si", 0.8333, 0.0, 0.1561], ["Si", 0.6667, 0.1667, 0.1561], ["Si", 0.8333, 0.5, 0.1561], ["Si", 0.0, 0.8333, 0.1561], ["Si", 0.0, 0.3333, 0.1561], ["C", 1.0, 0.5, 0.169], ["C", 0.1667, 0.8333, 0.169], ["C", 0.0, 0.0, 0.169], ["C", 0.1667, 0.3333, 0.169], ["C", 0.3333, 0.6667, 0.169], ["C", 0.3333, 0.1667, 0.169], ["C", 0.5, 0.5, 0.169], ["C", 0.6667, 0.8333, 0.169], ["C", 0.5, 1.0, 0.169], ["C", 0.6667, 0.3333, 0.169], ["C", 0.8333, 0.6667, 0.169], ["C", 0.8333, 0.1667, 0.169], ["Si", 1.0, 0.5, 0.2082], ["Si", 0.1667, 0.8333, 0.2082], ["Si", 0.0, 0.0, 0.2082], ["Si", 0.1667, 0.3333, 0.2082], ["Si", 0.3333, 0.6667, 0.2082], ["Si", 0.3333, 0.1667, 0.2082], ["Si", 0.5, 0.5, 0.2082], ["Si", 0.6667, 0.8333, 0.2082], ["Si", 0.5, 1.0, 0.2082], ["Si", 0.6667, 0.3333, 0.2082], ["Si", 0.8333, 0.6667, 0.2082], ["Si", 0.8333, 0.1667, 0.2082], ["C", 0.1667, 0.6667, 0.2212], ["C", 0.3333, 0.0, 0.2212], ["C", 0.1667, 0.1667, 0.2212], ["C", 0.3333, 0.5, 0.2212], ["C", 0.5, 0.8333, 0.2212], ["C", 0.5, 0.3333, 0.2212], ["C", 0.6667, 0.6667, 0.2212], ["C", 0.8333, 0.0, 0.2212], ["C", 0.6667, 0.1667, 0.2212], ["C", 0.8333, 0.5, 0.2212], ["C", 0.0, 0.8333, 0.2212], ["C", 0.0, 0.3333, 0.2212], ["H", 0.1667, 0.6667, 0.2433], ["H", 0.3333, 0.0, 0.2433], ["H", 0.1667, 0.1667, 0.2433], ["H", 0.3333, 0.5, 0.2433], ["H", 0.5, 0.8333, 0.2433], ["H", 0.5, 0.3333, 0.2433], ["H", 0.6667, 0.6667, 0.2433], ["H", 0.8333, 0.0, 0.2433], ["H", 0.6667, 0.1667, 0.2433], ["H", 0.8333, 0.5, 0.2433], ["H", 0.0, 0.8333, 0.2433], ["H", 0.0, 0.3333, 0.2433], ["O", 0.2229, 0.9514, 0.7835], ["O", 0.4247, 0.7467, 0.6943], ["O", 0.639, 0.922, 0.6703], ["O", 0.7979, 0.5451, 0.7397], ["B", 0.117, 0.9789, 0.7916], ["O", 0.1818, 0.3656, 0.5985], ["B", 0.35, 0.9033, 0.613], ["O", 0.0319, 0.5273, 0.9675], ["O", 0.932, 0.1356, 0.9239], ["O", 0.9917, 0.7923, 0.6362], ["B", 0.039, 0.4058, 0.7377], ["O", 0.1999, 0.3359, 0.679], ["O", 0.7811, 0.3056, 0.7846], ["O", 0.6633, 0.323, 0.5994], ["B", 0.6265, 0.6931, 0.7611], ["B", 0.6396, 0.2937, 0.6269], ["B", 0.9277, 0.3732, 0.7862], ["O", 0.0415, 0.0029, 0.7706], ["B", 0.1644, 0.6618, 0.9577], ["O", 0.3128, 0.6285, 0.6004], ["O", 0.1404, 0.9766, 0.7167], ["O", 0.3475, 0.4253, 0.9238], ["B", 0.2074, 0.956, 0.9167], ["O", 0.817, 0.1582, 0.6819], ["O", 0.0445, 0.3802, 0.9093], ["B", 0.7093, 0.0251, 0.6897], ["O", 0.311, 0.5324, 0.8293], ["B", 0.6493, 0.1811, 0.7852], ["O", 0.2206, 0.2697, 0.8846], ["O", 0.3188, 0.8985, 0.6894], ["O", 0.3564, 0.5137, 0.8782], ["O", 0.4665, 0.4833, 0.9663], ["B", 0.9229, 0.2411, 0.9093], ["O", 0.8539, 0.9888, 0.744], ["O", 0.9772, 0.1962, 0.636], ["O", 0.2038, 0.4865, 0.6405], ["O", 0.4008, 0.8874, 0.825], ["Ga", 0.2141, 0.5844, 0.8057], ["O", 0.6499, 0.3134, 0.8879], ["O", 0.5438, 0.1505, 0.7655], ["O", 0.8442, 0.1567, 0.9666], ["B", 0.2761, 0.1031, 0.7111], ["B", 0.2641, 0.8446, 0.8334], ["O", 0.0143, 0.3904, 0.6725], ["O", 0.9835, 0.92, 0.677], ["B", 0.9201, 0.1065, 0.9517], ["O", 0.3349, 0.1721, 0.601], ["O", 0.2173, 0.8451, 0.6007], ["O", 0.9747, 0.0266, 0.9643], ["O", 0.4992, 0.0403, 0.9653], ["B", 0.9256, 0.2856, 0.6915], ["Ga", 0.2072, 0.8945, 0.7476], ["B", 0.2729, 0.5019, 0.8561], ["O", 0.6705, 0.9945, 0.7175], ["O", 0.5073, 0.2551, 0.6385], ["O", 0.5625, 0.3418, 0.736], ["O", 0.8082, 0.2194, 0.8936], ["B", 0.055, 0.8916, 0.6557], ["B", 0.7004, 0.8555, 0.7987], ["O", 0.9888, 0.4709, 0.6015], ["O", 0.479, 0.9841, 0.5997], ["O", 0.6658, 0.8268, 0.6002], ["O", 0.0799, 0.9854, 0.8181], ["B", 0.9082, 0.99, 0.7696], ["B", 0.0779, 0.4782, 0.8896], ["B", 0.0048, 0.8905, 0.703], ["B", 0.1383, 0.9873, 0.8437], ["B", 0.1415, 0.3995, 0.6624], ["O", 0.0471, 0.5908, 0.8865], ["O", 0.1596, 0.698, 0.8292], ["O", 0.3061, 0.791, 0.732], ["B", 0.3365, 0.4167, 0.9519], ["O", 0.2042, 0.3489, 0.9653], ["O", 0.9878, 0.0346, 0.601], ["O", 0.5925, 0.8523, 0.8141], ["O", 0.587, 0.5615, 0.7499], ["O", 0.2881, 0.2493, 0.6438], ["B", 0.169, 0.1249, 0.8882], ["O", 0.2033, 0.9651, 0.6574], ["O", 0.7463, 0.3039, 0.6433], ["O", 0.3205, 0.9722, 0.9306], ["O", 0.1081, 0.824, 0.9042], ["O", 0.7989, 0.6218, 0.9654], ["O", 0.2813, 0.6623, 0.7727], ["B", 0.2677, 0.263, 0.6707], ["B", 0.5003, 0.2053, 0.7448], ["B", 0.5187, 0.7824, 0.671], ["O", 0.3436, 0.1499, 0.9653], ["O", 0.6183, 0.0822, 0.8054], ["O", 0.8266, 0.9783, 0.7927], ["B", 0.38, 0.2284, 0.6268], ["O", 0.2309, 0.9342, 0.847], ["B", 0.1089, 0.7004, 0.9086], ["O", 0.1596, 0.5341, 0.7302], ["O", 0.0142, 0.3729, 0.7654], ["O", 0.5179, 0.2083, 0.9288], ["O", 0.2979, 0.6643, 0.9674], ["B", 0.3554, 0.8115, 0.7036], ["O", 0.1652, 0.6568, 0.9279], ["O", 0.3626, 0.8854, 0.6413], ["O", 0.1861, 0.072, 0.9119], ["O", 0.837, 0.6584, 0.6002], ["O", 0.3679, 0.1008, 0.7321], ["O", 0.1263, 0.4618, 0.8629], ["O", 0.8296, 0.3713, 0.8544], ["B", 0.6523, 0.486, 0.742], ["Ga", 0.9022, 0.3187, 0.626], ["B", 0.7105, 0.9256, 0.7358], ["O", 0.4885, 0.6813, 0.6526], ["B", 0.6188, 0.3214, 0.9158], ["O", 0.5003, 0.5075, 0.6008], ["B", 0.7638, 0.3044, 0.8788], ["O", 0.6767, 0.725, 0.7874], ["O", 0.9027, 0.7705, 0.7164], ["O", 0.8411, 0.1536, 0.598], ["B", 0.9395, 0.1201, 0.6124], ["B", 0.3072, 0.3994, 0.8973], ["O", 0.6927, 0.3622, 0.9687], ["O", 0.6096, 0.7928, 0.7457], ["Ga", 0.5895, 0.6694, 0.6234], ["O", 0.1552, 0.7879, 0.9676], ["B", 0.2957, 0.9138, 0.6615], ["B", 0.2332, 0.4938, 0.6127], ["Ga", 0.9977, 0.5229, 0.8452], ["B", 0.2455, 0.6525, 0.7461], ["B", 0.8504, 0.7053, 0.627], ["B", 0.7334, 0.485, 0.9534], ["O", 0.7054, 0.4631, 0.926], ["O", 0.9445, 0.309, 0.7195], ["O", 0.7369, 0.6703, 0.643], ["O", 0.0398, 0.7172, 0.7488], ["O", 0.0078, 0.4569, 0.8084], ["B", 0.5366, 0.9434, 0.8147], ["O", 0.1028, 0.0448, 0.8647], ["B", 0.4215, 0.0942, 0.9475], ["B", 0.9162, 0.6806, 0.7354], ["O", 0.3106, 0.2039, 0.6924]]}, "definitions": "The barrier for holes is the channel's valence edge less the insulator's, and that for electrons is the insulator's conduction edge less the channel's. By our own rule, the glass's valence edge passes over one filled level for every 20 anions, which in oxides usually puts it 0.2 to 0.7 eV under the highest, and with nitrogen can put it further. Its conduction edge passes over up to as many empty levels that are spread over fewer than ten atoms.", "run_times": ["r²SCAN and HSE06 on the channel's crystal (8 atoms): 8 s on 16 vCPUs (Intel Xeon).", "melt, quench and vibrations of the glass with PET-MAD, 6 runs (130 atoms): 2,469 to 3,295 s each on 4 vCPUs (AMD EPYC).", "r²SCAN relaxation of the glass in the DFT code, 6 runs (130 atoms): 175 to 1,091 s each on 16 vCPUs (AMD EPYC, Intel Xeon).", "levels of the glass in the DFT code, once with HSE06 and twice with dielectric-dependent PBE0, 6 runs (130 atoms): 273 to 951 s each on 16 vCPUs (AMD EPYC, Intel Xeon).", "melt and quench of the insulator on the channel with PET-MAD, 10 runs (305 atoms): 729 to 2,109 s each on 16 vCPUs (AMD EPYC, Intel Xeon).", "r²SCAN relaxation of the stack in the DFT code, 10 runs (401 atoms): 238 to 690 s each on 16 vCPUs (Intel Xeon)."]}